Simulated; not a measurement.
{"formula": "CsErSnI6", "space_group": "P312", "property": "effective masses", "method": {"name": "r²SCAN+rVV10 without spin–orbit coupling or phonons, as the bare bands' conductivity masses, averaged over each edge's carriers at 300 K", "program": "Our DFT code and BoltzTraP2 26.3.1"}, "notes": ["A carrier's mass is the harmonic mean over directions.", "The distance to the next band is the least at one k-point, among the states within 0.1 eV of the edge.", "Spin–orbit coupling on its heavy atoms can change the masses markedly.", "Real 4f levels, which are left out, can lie within the gap, and then take the place of a band edge.", "Coordinates of k are in the reciprocal axes of the conventional cell.", "The remaining notes are on the crystal's structure and ground state.", "Er is calculated as trivalent, with its 4f electrons held in the core, so their moment and levels are left out. Its PAW file is pslibrary's, regenerated with an added f projector that was set by agreement with VASP.", "The gap in r²SCAN+rVV10 is usually too narrow, but the 4f levels that are left out, above all Pr's and Tb's, can really lie inside a wide gap, and make the real one narrower still.", "With spin–orbit coupling a gap in r²SCAN+rVV10 is usually too narrow, so it needn't be nearer the real one than the gap without.", "The ground state's values with spin–orbit coupling are our DFT code's without it, plus the changes that VASP finds in r²SCAN, since our DFT code can't add it with our PAW files that hold 4f electrons in the core."], "caution": "Some of these results are doubtful; see the notes after them.", "values": {"electron_mass_mₑ": 1.9, "electron_masses_by_direction_mₑ": {"in the ab plane": 1.5, "along c": 4.5}, "electron_density_of_states_mass_mₑ": 2.6, "effective_density_of_conduction_states_at_300_K_per_cm3": 1.1e+20, "conduction_bottom_at": "near k = (0.66, −0.33, 0.29)", "distance_to_the_next_conduction_band_eV": 0.18, "hole_mass_mₑ": 4.5, "hole_masses_by_direction_mₑ": {"in the ab plane": 4.0, "along c": 6.2}, "hole_density_of_states_mass_mₑ": 4.7, "effective_density_of_valence_states_at_300_K_per_cm3": 2.6e+20, "valence_top_at": "near k = (0.66, −0.33, 0.29)", "distance_to_the_next_valence_band_eV": 0.76}, "structure": {"cell": {"a": 8.024, "c": 7.928}, "sites": [["Cs", "1a", 0, 0, 0], ["Er", "1d", "1/3", "2/3", 0.5], ["Sn", "1f", "2/3", "1/3", 0.5], ["I", "6l", 0.0151, 0.3868, 0.275]], "relaxed_in": "r²SCAN+rVV10", "starting_structure": "a calculated one from the Alexandria database"}, "ground_state": {"method": "r²SCAN+rVV10", "program": "our DFT code", "energy_above_hull_meV_per_atom": 46, "magnetic_order_without_4f_moments": "none"}, "notes_on_the_results": {"notes": ["The remaining notes are on the crystal's structure and ground state.", "The ground state's band edges weren't searched for again with spin–orbit coupling, so its gap with that may be too wide."], "on_the_method": {"known_error": "We have no test on bands as narrow as its holes', whose masses depend strongly on the functional, and whose real carriers often hop as small polarons."}}, "run_times": {"this_property": ["Our DFT code, r²SCAN+rVV10 single point with band energies, 3 runs (9 atoms, 3×3×3 k-mesh): from 17 s (bands at 2 k-points) to 32 s (bands at 25 k-points) on 4 vCPUs (Intel Xeon), summing to 80 s.", "Our DFT code, r²SCAN+rVV10 single point with band energies, 3 runs (9 atoms, 3×3×3 k-mesh): from 26 s (bands at 112 k-points) to 46 s (bands at 320 k-points) on 16 vCPUs (Intel Xeon), summing to 1.9 min.", "BoltzTraP2, band interpolation and Boltzmann transport (9 atoms, 4 bands, 137 irreducible k-points): 3 s on 4 vCPUs (AMD EPYC).", "Together these used 37 vCPU-minutes."]}}